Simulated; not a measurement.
{"formula": "LaRhAuGe2", "space_group": "P4/nmm", "property": "relaxed structure and formation energy", "method": {"name": "r²SCAN", "program": "dft", "known_error": "On alloys and other crystals with few anions or none in our tests, it missed measured formation enthalpies by 0.05 eV per atom and volumes by 1.5% on average. Its competing phases and elements may have used any of our builds. Put on one zero, their energies agreed within 0.13 meV per atom in nine of ten, but about one magnetic run in fifty ended in another state."}, "notes": ["A learned potential took the relaxation's first steps, and DFT finished it. No distortion of lower symmetry was looked for, except any that an order of spins or orbitals brings, so the crystal may be unstable against one.", "The values with spin–orbit coupling rest on a further run, with no atom moved. All the others leave it out.", "The hull is built from a list of measured and predicted phases of these elements, in the same method. Most of those were relaxed by a learned potential and then loosely by DFT, which in a few left the potential's cell as it was.", "In our tests the cohesive energies of 22 transition metals missed by 0.4 eV per atom on average, and a compound carries its elements' errors in proportion.", "The states at the Fermi level are averaged over about 0.1 eV.", "A label such as Ge1 counts that element's sites, in the structure's order.", "The formation energy is relative to double hcp La, fcc Rh, fcc Au and diamond Ge.", "Our list of phases has no other structure of this formula, so none was compared."], "values": {"formation_energy_eV_per_atom": -0.827, "energy_above_hull_meV_per_atom": 0, "cohesive_energy_eV_per_atom": 4.94, "band_gap_eV": 0.0, "states_at_fermi_level_per_eV_per_atom": 0.45, "unenhanced_sommerfeld_coefficient_mJ_per_K2_per_mol_of_atoms": 1.07, "density_g_per_cm3": 9.8, "volume_Å3_per_atom": 19.78, "magnetic_order": "none", "formation_energy_with_spin_orbit_eV_per_atom": -0.832, "band_gap_with_spin_orbit_eV": 0.0, "states_at_fermi_level_with_spin_orbit_per_eV_per_atom": 0.45, "dimensions_of_bonding": 3, "is_polar": false, "nearest_neighbours_Å": {"Rh–Ge": 2.4, "Au–Ge": 2.69, "La–Ge": 3.3}, "neighbours": {"La": "8 Ge (4 at 3.30 and 4 at 3.32 Å), 4 Au at 3.40 Å and 4 Rh at 3.41 Å", "Rh": "5 Ge (1 at 2.40 and 4 at 2.48 Å) and 4 La at 3.41 Å", "Au": "4 Ge at 2.69 Å, 4 Au at 3.13 Å and 4 La at 3.40 Å", "Ge1": "4 Rh at 2.48 Å, 4 Ge at 3.13 Å and 4 La at 3.32 Å", "Ge2": "1 Rh at 2.40 Å, 4 Au at 2.69 Å and 4 La at 3.30 Å"}, "shortest_distances_of_other_pairs_Å": {"Rh–Rh": 3.86}, "lowest_mixture_of_other_formulas": [{"formula": "La2Rh3Ge5", "space_group": "Ibam", "share_of_atoms": 0.451, "formation_energy_eV_per_atom": -0.888, "structure_is_from": "the Materials Project"}, {"formula": "LaRhGe3", "space_group": "I4mm", "share_of_atoms": 0.275, "formation_energy_eV_per_atom": -0.799, "structure_is_from": "the Materials Project"}, {"formula": "La14Au51", "space_group": "P-6", "share_of_atoms": 0.255, "formation_energy_eV_per_atom": -0.712, "structure_is_from": "the Materials Project"}, {"formula": "RhGe", "space_group": "Pnma", "share_of_atoms": 0.02, "formation_energy_eV_per_atom": -0.558, "structure_is_from": "the Materials Project"}], "energy_above_that_mixture_meV_per_atom": -15}, "structure": {"origin_choice": 2, "cell": {"a": 4.424, "c": 10.107}, "sites": [["La", "2c", 0.25, 0.25, 0.2552], ["Rh", "2c", 0.25, 0.25, 0.6116], ["Au", "2a", 0.75, 0.25, 0], ["Ge", "2b", 0.75, 0.25, 0.5], ["Ge", "2c", 0.25, 0.25, 0.8492]], "relaxed_in": "r²SCAN", "before_relaxation": {"source": "a calculated one, made by putting other elements into a structure from the Materials Project or the Crystallography Open Database and relaxing it with the learned potential PET-OMat", "space_group": "P4/nmm", "origin_choice": 2, "cell": {"a": 4.459, "c": 10.169}, "sites": [["La", "2c", 0.25, 0.25, 0.2548], ["Rh", "2c", 0.25, 0.25, 0.6109], ["Au", "2a", 0.75, 0.25, 0], ["Ge", "2b", 0.75, 0.25, 0.5], ["Ge", "2c", 0.25, 0.25, 0.8493]]}}, "notes_on_the_results": {"notes": ["The relaxed crystal is itself among the listed phases, one built by analogy with a form of LaRhPdGe₂.", "No lower state came from starting with parallel or opposed spins."]}, "run_times": {"relaxation_and_ground_state": ["The learned potential PET-MAD, first guess at the structure, which DFT may not use (10 atoms): 11 s on 4 vCPUs (AMD EPYC).", "r²SCAN single point, 8 runs (10 atoms): from 9 s (192 k-points, light settings) to 28 s (192 k-points, spin-polarised, light settings) on 4 vCPUs (AMD EPYC), summing to 2.3 min.", "r²SCAN single point, 4 runs (20 atoms, spin-polarised, light settings): from 11 s (98 k-points) to 23 s (96 k-points) on 16 vCPUs (AMD EPYC), summing to 67 s.", "r²SCAN relaxation (10 atoms, 196 k-points, 5 steps): 22 s on 4 vCPUs (AMD EPYC).", "r²SCAN single point with band energies (10 atoms, 256 k-points, bands at 115 k-points): 9 s on 16 vCPUs (AMD EPYC).", "r²SCAN single point with density of states (10 atoms, 147 k-points, 1,176-point k-mesh for the density of states): 8 s on 16 vCPUs (AMD EPYC).", "r²SCAN+SOC single point with density of states (10 atoms, 147 k-points, 1,176-point k-mesh for the density of states): 33 s on 16 vCPUs (AMD EPYC).", "Together these used 43 vCPU-minutes."]}}